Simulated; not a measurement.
{"property": "capture of carriers at a defect's level", "host": "Hf₀.₅Zr₀.₅O₂ in hafnia's polar orthorhombic form, with Hf and Zr in alternate (001) planes", "formula": "HfZrO4", "space_group": "Pc", "defect": "Ga on a site of Hf", "symbol": "Ga_Hf", "level": "(-2/-3)", "series": ["Capture at the levels of Ga_Hf in Hf₀.₅Zr₀.₅O₂ in hafnia's polar orthorhombic form, with Hf and Zr in alternate (001) planes", "Capture at the (-2/-3) level of Ga_Hf in Hf₀.₅Zr₀.₅O₂ in hafnia's polar orthorhombic form, with Hf and Zr in alternate (001) planes, alone and with a neighbouring defect", "Capture at the (-2/-3) level of defects on a site of Hf in Hf₀.₅Zr₀.₅O₂ in hafnia's polar orthorhombic form, with Hf and Zr in alternate (001) planes", "Capture at the (-2/-3) level of Ga on a cation's site, in several hosts"], "method": "Every value is calculated by DFT, and not measured, in our plane-wave PAW DFT code. Each is under its method's name: the screened hybrid HSE06; DD-r²SCAN, which is r²SCAN with a share of 1/ε∞ = 0.205 of unscreened exact exchange; the middle-range hybrid HISS; or plain r²SCAN, whose gap is too narrow. The cell has 144 sites, on r²SCAN's lattice, with one mean-value k-point and smooth cutoffs centred on 510 eV (HSE06 and HISS) and 540 eV (DD-r²SCAN and r²SCAN). Each charge's start came from a search of many sites, shapes and spins in r²SCAN and HSE06, on an earlier build. HSE06 relaxed those starts. To find two states that a downhill path joins, one charge's structure is then given the other charge and relaxed. Each method relaxed both states at those spins, and followed each along the line through the minima, with closed shells kept unpolarised. Lower electronic states were searched for at both minima's structures, and not at the other points. The points take a looser SCF tolerance than the default, which moved a test's energy by under 0.2 meV. Where the carrier leaves its orbital on the defect, the difference of the two curves is extended as a straight line. Levels have Kumagai and Oba's correction (Phys. Rev. B 89, 195205), and count from that method's own band edges. The ions beyond the cell are added, as a second vibration that a point charge displaces, to the relaxation energies, Huang–Rhys factors, light, barriers and cross-sections. Cross-sections follow Alkauskas, Yan and Van de Walle (Phys. Rev. B 90, 075202), on each method's anharmonic curves. All take HSE06's electron–phonon coupling with the bands within 26 meV of the edge, uncorrected for the cell's charge, and a point charge's Sommerfeld factor at HSE06's harmonic mean mass. That analysis is by our own code. There is no spin–orbit coupling, dispersion term, vibrational entropy or narrowing of the gap by vibrations.", "lab_check": {"result": "This kind missed most of the marks that were set before it was compared with measurements. Only its levels passed. The figures are HSE06's, mostly for Si, Ge and GaN, and no gate oxide or silicon nitride was checked.", "levels": "Passed in HSE06 and DD-r²SCAN, and missed in the other two. 55 of 57 were found, and missed by 0.13 eV on average (10% of the gap), and by up to 0.67. DD-r²SCAN's missed by 0.13, HISS's by 0.18 and r²SCAN's by 0.28. Differences within a host missed by 0.14 eV, which is 90% of their mean size, though those over 0.2 eV had the right sign in 93% of pairs. The only three in oxides (Ga₂O₃ and ZnO) were all about 0.4 eV too shallow (34 to 71% of their depth). HSE06's gaps of GaN and AlN are 8% too narrow, and the other hybrids' 5 to 16% too wide. Oxides' gaps may be further off.", "relaxation_energies": "Missed. 20 were too large by 0.17 eV on average (53% of the measured mean), as an offset and not a factor, and the other hybrids' were larger still. In GaN about 0.07 eV of that comes from how the measured ones are defined. Changes within a host were good to 28%, and those over 0.1 eV had the right sign in 96% of pairs. Ten phonon energies were 37% too low, largely as they leave out the ions beyond the cell.", "light": "Missed. All 16 energies were too low, by 0.45 eV on average (17%; DD-r²SCAN's missed by 12% and HISS's by 11%) and by up to 1.3 in ZnO, though changes over 0.2 eV within a host all had the right sign. Ten widths in GaN were within 11% on average, but their order was unreliable.", "cross_sections": "Missed badly. 30 of 44 got a value. The 16 that release under three times their relaxation energy were off by a median factor of 10, and by up to 10⁵. The other 14 were off by a median factor of about 6,000, and by up to 10¹⁰ or more, nearly all too low, as were all 7 at attractive centres.", "barriers": "Missed. The cross-sections' own had a value for only 11, which missed by 0.02 eV on average, or as much as their size. Of the 16 classical barriers on the curves, 8 were under 0.1 eV, and the rest were 0.12 to 2.3 eV. So a high barrier or a small cross-section here doesn't show that the real capture is slow."}, "known_error": "A random sample, of 69 levels of 25 defects, was repeated in HSE06 in a cell about twice as large, at one k-point. In gaps over 2 eV the levels moved by 0.3% of the gap on average, the relaxation energies by 1.5% of their mean and the barriers by 5% of theirs. In narrower gaps those were 1.3%, 7% and 27%, the last mostly in a few cases. Cross-sections typically moved under twofold, but at worst by over 10⁵ (in Ge). By the later, fuller set of those repeats, about one in nine distances between the minima, and one in seven Huang–Rhys factors, moved by 10% or more. Searching 26 crossings in all coordinates changed their barriers by about 20% of their mean, and lowered 5 by over 0.1 eV. In a small cell, VASP's HSE06 repeated 172 sums of the two relaxation energies to 0.3% of their mean in the wider gaps, and to 0.5% in the narrower. In one more it ended in another electronic state, and was 55% higher. A barrier that rests on an extended curve is rough. Searching 61 defects again, with three times the random moves, found a lower state at 7 of their 183 stable charges (4%).", "definitions": "Q is the mass-weighted distance along the straight line from the higher charge's minimum (x = 0) to the lower's (x = 1). A charge's relaxation energy is its energy at the other's structure above its own minimum. Its phonon energy is from the cell's curvature along Q about that minimum, and its Huang–Rhys factor counts the phonons in its relaxation. A barrier on the curves is the least classical energy at which the two states meet, with the carrier at its band's edge. Tunnelling or a crossing off the line can make a real activation energy far lower, and a repulsive centre's field adds to it. Marcus's is (released − λ)²/4λ, for the mean relaxation energy λ, where the two are within twofold. A capture is inverted if it releases more than the final charge's relaxation energy. Light's energies are vertical ones, between the level and that band's edge. They're given where they lie in the gap and both charges keep the carrier on the defect, and don't show that it glows. A width is at half height, for a Gaussian. It takes one vibration along the line for all those in the cell, and so is narrower than they would give wherever soft and stiff ones both take part. A cross-section is for direct capture by many phonons alone, into one final structure, and is the coefficient over √(3kT/m), with the density-of-states mass. It leaves out capture through excited or hydrogen-like states, other vibrations, Auger capture and light, so a real one can be far larger. The carrier is taken to be in its band, though many oxides trap holes by themselves. A host's atom between the sites, with an empty site beside it, has sometimes just swung aside by about 1 Å, with its bonds whole. A small v is a vacancy.", "notes_with_values_in_HSE06_unless_they_name_another_method": ["In this host HSE06 traps a hole with no defect, about 0.35 eV from its band's edge. So a defect binds one only by as much as its level is deeper than that.", "Some of these results are doubtful; see the notes after them."], "band_gap_eV": {"HSE06": 5.62, "DD-r²SCAN": 6.33, "HISS": 6.49, "r²SCAN": 4.47}, "level_above_valence_band_eV": {"HSE06": 5.18, "DD-r²SCAN": 5.68, "HISS": 5.97, "r²SCAN": 4.42}, "distance_between_the_minima_u½Å": {"HSE06": 2.96, "DD-r²SCAN": 4.96, "HISS": 3.07, "r²SCAN": 5.02}, "longest_move_of_an_atom_Å": {"HSE06": 0.3, "DD-r²SCAN": 0.4, "HISS": 0.28, "r²SCAN": 0.44}, "part_of_each_relaxation_energy_from_ions_beyond_the_cell_eV": 0.29, "states": [{"charge": -2, "net_spin_μB": 1, "structure_in_HSE06": "One Ga lies 0.30 Å from a 7-fold site of Hf, with 5 O at 1.95 to 2.45 Å.", "relaxation_energy_eV": {"HSE06": 1.41, "DD-r²SCAN": 1.72, "HISS": 1.59, "r²SCAN": 1.53}, "phonon_energy_meV": {"HSE06": 38, "DD-r²SCAN": 24, "HISS": 41, "r²SCAN": 21}, "Huang_Rhys_factor": {"HSE06": 33.0, "DD-r²SCAN": 64.0, "HISS": 35.0, "r²SCAN": 62.0}}, {"charge": -3, "net_spin_μB": 0, "structure_in_HSE06": "One Ga lies on a 7-fold site of Hf, with 7 O at 2.13 to 2.64 Å.", "relaxation_energy_eV": {"HSE06": 0.99, "DD-r²SCAN": 1.05, "HISS": 1.16, "r²SCAN": 0.73}, "phonon_energy_meV": {"HSE06": 29, "DD-r²SCAN": 21, "HISS": 29, "r²SCAN": 19}, "Huang_Rhys_factor": {"HSE06": 28.0, "DD-r²SCAN": 40.0, "HISS": 33.0, "r²SCAN": 26.0}}], "electron_capture": {"reaction": "Ga_Hf(-2) + e⁻ → Ga_Hf(-3)", "centre": "repulsive", "energy_released_eV": {"HSE06": 0.43, "DD-r²SCAN": 0.65, "HISS": 0.52, "r²SCAN": 0.05}, "barrier_on_the_curves_eV": {"DD-r²SCAN": 0.08}, "Marcus's_barrier_eV": {"HSE06": 0.12, "DD-r²SCAN": 0.1, "HISS": 0.13}, "absorbed_light_that_frees_the_carrier_eV": {"HSE06": 1.84, "DD-r²SCAN": 2.37, "HISS": 2.11, "r²SCAN": 1.58}, "direct_multiphonon_cross_section_at_300_K_cm²": {"HSE06": 7.1e-20, "HISS": 4.4e-20}, "its_range_among_the_hybrids_in_decades": 0.2, "in_HSE06": {"coupling_eV_per_u½Å": 0.022, "coupling_taken_at": "Ga_Hf(-3)", "Sommerfeld_factor_at_300_K": 0.0004, "coefficient_at_300_K_cm³_per_s": 6.1e-13, "cross_section_cm²": {"150 K": 1.3e-21, "450 K": 5.3e-19}, "its_activation_energy_near_300_K_eV": 0.14}}, "hole_capture": {"reaction": "Ga_Hf(-3) + h⁺ → Ga_Hf(-2)", "centre": "attractive", "energy_released_eV": {"HSE06": 5.18, "DD-r²SCAN": 5.68, "HISS": 5.97, "r²SCAN": 4.42}, "barrier_on_the_curves_eV": {"HSE06": "over 2.5", "DD-r²SCAN": "over 2.5", "HISS": "over 2.5"}, "Marcus's_barrier_eV": {"HSE06": "over 2.5", "DD-r²SCAN": "over 2.5", "HISS": "over 2.5"}, "emitted_light_eV": {"HSE06": 3.78, "DD-r²SCAN": 3.96, "HISS": 4.39, "r²SCAN": 2.89}, "its_width_at_0_K_eV": {"HSE06": 0.56, "DD-r²SCAN": 0.55, "HISS": 0.58, "r²SCAN": 0.53}, "doubts_on_the_cross_section": "In HSE06 the capture releases over three times its relaxation energy, where one vibration gives far too little, and other routes usually take over. An attractive centre often captures much faster through its hydrogen-like states.", "direct_multiphonon_cross_section_at_300_K_cm²": {"HSE06": "under 1e-24", "HISS": "under 1e-24"}, "in_HSE06": {"coupling_eV_per_u½Å": 0.011, "coupling_taken_at": "Ga_Hf(-3)", "Sommerfeld_factor_at_300_K": 27.0}}, "agreement_between_methods": {"the_level_lies": {"in the gap's upper half": "HSE06, DD-r²SCAN, HISS and r²SCAN"}, "the_lower_barrier_on_the_curves_is": {"the electron's": "HSE06, DD-r²SCAN, HISS and r²SCAN"}, "the_electron's_capture_is": {"not inverted": "HSE06, DD-r²SCAN, HISS and r²SCAN"}, "the_hole's_capture_is": {"inverted": "HSE06, DD-r²SCAN, HISS and r²SCAN"}, "range_of_λ_among_the_hybrids_as_percent_of_its_mean": 14}, "atoms_in_HSE06": {"orbital_that_takes_the_carrier": "By Löwdin's projections at x = 0.5 and one k-point, which can make like atoms differ, it has 56% on Ga1 (mostly s) and 5% on O1 (mostly p), and 3% on the half of the atoms that is furthest from the defect.", "bonds_and_near_distances_that_change_most_Å_from_-2_to_-3": ["O2–Ga1 1.991 → 2.433", "O3–Ga1 2.108 → 2.379", "O1–Ga1 1.955 → 2.133", "Zr1–O2 2.130 → 2.023", "Zr3–O1 2.089 → 1.992", "Zr2–O3 2.096 → 2.018"], "columns": "atom | place at x = 0, in Å from the defect's middle | move to x = 1, in Å | moments at x = 0 and 1, in μB | Bader charges likewise", "nearest_atoms": ["Ga1 | 0.00 0.00 0.00 | -0.10 -0.14 -0.12 | 0.46 0.00 | 1.50 0.89", "O1 | -0.92 1.51 -0.83 | -0.06 0.11 -0.10 | 0.07 0.00 | -1.36 -1.34", "O2 | 0.52 0.76 1.76 | 0.02 -0.02 0.29 | 0.03 0.00 | -1.35 -1.33", "O3 | 1.75 0.77 -0.89 | 0.11 0.10 -0.14 | 0.05 0.00 | -1.36 -1.34", "O4 | -1.49 -1.28 1.17 | -0.08 -0.09 0.07 | 0.05 0.00 | -1.35 -1.35", "O5 | 1.28 -1.70 1.21 | 0.03 -0.07 0.06 | 0.03 0.00 | -1.36 -1.35", "O6 | 1.22 -1.83 -1.51 | 0.06 -0.05 -0.03 | 0.04 0.00 | -1.37 -1.37", "O7 | -1.76 -1.43 -1.51 | -0.05 -0.05 -0.01 | 0.03 0.00 | -1.34 -1.35", "Zr1 | 2.26 -0.29 2.40 | -0.02 0.00 0.02 | 0.02 0.00 | 2.72 2.71", "Zr2 | 2.25 -0.29 -2.62 | 0.01 0.01 -0.01 | 0.02 0.00 | 2.74 2.73", "Zr3 | -0.35 2.40 -2.64 | -0.01 0.01 -0.01 | 0.02 0.00 | 2.72 2.70"]}, "curves_in_HSE06": {"columns": "x | Q in u½Å | the cell's energy in eV above its own minimum, of Ga_Hf(-2) | of Ga_Hf(-3). Brackets mark a point that the curve leaves out, as one charge's electrons are changing their state there or before it, and a dash one that wasn't obtained.", "points": ["-1.08 | -3.18 | 2.818 | –", "-0.83 | -2.46 | 1.434 | –", "-0.58 | -1.72 | 0.637 | (1.510)", "-0.32 | -0.96 | 0.180 | (1.092)", "0.00 | 0.00 | 0.000 | 0.706", "0.25 | 0.74 | 0.087 | 0.436", "0.50 | 1.48 | 0.320 | 0.207", "0.75 | 2.22 | 0.671 | 0.054", "1.00 | 2.96 | 1.120 | 0.000", "1.41 | 4.16 | 2.022 | 0.145", "1.83 | 5.41 | 3.149 | 0.593", "2.28 | 6.75 | 4.545 | 1.386", "2.77 | 8.21 | 6.260 | 2.584"]}, "host_crystal": {"primitive_cell_Å": ["0.0000 5.0511 0.0000", "-0.0077 0.0000 5.0781", "5.2654 0.0000 -0.0080"], "supercell_matrix": [[-2, 1, -1], [1, -2, -1], [-1, -2, 1]], "nearest_image_Å": 12.5, "means_over_directions_in_r²SCAN": {"optical_permittivity": 4.88, "static_permittivity": 23.6, "mean_longitudinal_optical_phonon_meV": 83}, "masses_of_one_band_and_valley_in_HSE06": {"electron": {"density_of_states": 1.8, "harmonic_mean": 1.8}, "hole": {"density_of_states": 2.5, "harmonic_mean": 1.7}}}, "notes_on_the_results": {"notes_with_values_in_HSE06_unless_they_name_another_method": ["Ga_Hf(-2) is never the lowest charge (a negative U), by at least 0.14 eV: -1 and -3 are equal at 5.32 eV from the valence band's edge.", "The search for starts, in HSE06 or r²SCAN, met a state a little under its own lowest Ga_Hf(-3), at this charge or another, in which the host had rearranged further or another defect had formed. That state wasn't taken as a start.", "At the other charge's structure Ga_Hf(-3) has a lower electronic state than the one whose values are given: by 0.07 eV in DD-r²SCAN (net spin 0 μB) and 0.06 eV in r²SCAN (net spin 0 μB).", "In DD-r²SCAN and r²SCAN an atom ended over 0.25 Å from its start, so the values are for another structure than HSE06's.", "In r²SCAN the relaxation energy of Ga_Hf(-3) is from a calculated point that the curves leave out, where the carrier has partly spread. The extended curve passes above it, at 0.82 eV, since the spreading lowers that point and the extension can overshoot."]}, "run_times": ["HSE06 relaxation and search for lower electronic states in our DFT code, 3 runs (144 atoms): 29 to 31 s each on one H100.", "HSE06 in our DFT code: both charges' relaxations, the points of both curves, and the searches for lower electronic states (144 atoms): 324 s on one H100.", "HSE06 relaxation of the perfect supercell, and band edges in the primitive cell, in our DFT code (144 atoms): 24 s on one H200.", "HSE06 electron–phonon couplings with the band edges in our DFT code (144 atoms): 64 s on one H100.", "DD-r²SCAN in our DFT code: both charges' relaxations, the points of both curves, and the searches for lower electronic states (144 atoms): 272 s on one H100.", "DD-r²SCAN relaxation of the perfect supercell, and band edges in the primitive cell, in our DFT code (144 atoms): 24 s on one H200.", "HISS in our DFT code: both charges' relaxations, the points of both curves, and the searches for lower electronic states (144 atoms): 304 s on one H100.", "HISS relaxation of the perfect supercell, and band edges in the primitive cell, in our DFT code (144 atoms): 34 s on one H200.", "r²SCAN in our DFT code: both charges' relaxations, the points of both curves, and the searches for lower electronic states (144 atoms): 1,255 s on 32 vCPUs (AMD EPYC 9755).", "r²SCAN relaxation of the perfect supercell, and band edges in the primitive cell, in our DFT code (144 atoms): 17 s on 32 vCPUs (AMD EPYC)."]}